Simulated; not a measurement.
{"formula": "BaCaO2", "space_group": "Pnma", "property": "surface energy and band edges", "of": {"face": "(0 0 1)", "termination": "O, with Ca at 1.08 Å beneath it as cut"}, "method": {"name": "r²SCAN on a slab, with HSE06 for the band edges that are marked so", "program": "dft", "known_error": "In our tests on ten faces, ionisation energies were on average 0.4 eV off in HSE06 and 0.8 in r²SCAN, and up to 1.1 and 1.7 too low (MgO), and seven faces' affinities 0.3 and 0.4 eV off on average, and up to 0.9 and 1.2; the surface energy is untested."}, "notes": ["The band edges are the crystal's own, and leave out the face's states in the gap.", "The cut breaks 17.2 Ba–O (2.95 Å) and 8.6 Ca–O (2.43 Å) bonds per nm², for the two new faces together.", "The slab is bare and stoichiometric. A learned potential (PET-OMat) chose its cut and starting positions, from which r²SCAN relaxed it, with its middle held. A reconstruction may have been missed.", "The remaining notes are on the crystal's structure and ground state.", "The gap in r²SCAN is typically 20 to 30% too narrow, by our tests."], "values": {"surface_energy_J_per_m2": 1.07, "ionisation_energy_eV": 5.17, "electron_affinity_eV": 1.87, "ionisation_energy_hse06_eV": 5.85, "electron_affinity_hse06_eV": 1.59, "gap_at_face_eV": 3.06, "filled_surface_states_above_valence_top_eV": 0.1, "empty_surface_states_below_conduction_bottom_eV": 0.14, "tensile_surface_stress_averaged_over_directions_N_per_m": -1.8, "outer_atoms_move_out_from_slab_middle_A": {"O": -0.45}}, "structure": {"cell": {"a": 6.256, "b": 3.713, "c": 12.127}, "sites": [["Ba", "4c", 0.0896, 0.25, 0.1421], ["Ca", "4c", 0.413, 0.25, 0.8926], ["O", "4c", 0.1561, 0.25, 0.752], ["O", "4c", 0.2158, 0.25, 0.4817]], "relaxed_in": "r²SCAN", "starting_structure": "a calculated one from the Materials Project", "slab": {"atoms": 32, "thickness_A": 24.3, "surface_cell": {"a": 3.71, "b": 6.26, "gamma": 90.0}}}, "ground_state": {"method": "r²SCAN", "program": "dft", "energy_above_hull_meV_per_atom": 59, "magnetic_order": "none"}, "run_times": {"this_property": ["The learned potential PET-OMat, first guess at the structure, which DFT may not use (16 atoms): 10 s on 4 vCPUs (Intel Xeon).", "The learned potential PET-OMat, screening and relaxations of candidate slabs, 3 runs (at most 128 atoms): from 35 s (1 face) to 6.7 min (13 faces) on 16 vCPUs, summing to 10 min.", "r²SCAN relaxation in a fixed cell, 6 runs (cell with vacuum): from 9 s (16 atoms, 15 k-points, 5 steps) to 52 s (48 atoms, 10 k-points, 8 steps) on 16 vCPUs (AMD EPYC), summing to 2.8 min.", "r²SCAN single point, 6 runs (cell with vacuum): from 13 s (32 atoms, 10 k-points) to 56 s (80 atoms, 12 k-points) on 16 vCPUs (AMD EPYC), summing to 2.9 min.", "r²SCAN single point, 7 runs: from 10 s (16 atoms, 8 k-points, cell with vacuum) to 35 s (48 atoms, 4 k-points, cell with vacuum) on 4 vCPUs (AMD EPYC), summing to 2.1 min.", "r²SCAN single point with band energies, 3 runs (cell with vacuum): from 22 s (32 atoms, 24 k-points, bands at 26 k-points) to 1.7 min (80 atoms, 12 k-points, bands at 21 k-points) on 16 vCPUs (AMD EPYC), summing to 3.4 min.", "r²SCAN single point with band energies, 2 runs (16 atoms, 30 k-points, bands at 1 k-point): 7 to 8 s each on 4 vCPUs (AMD EPYC).", "HSE06 single point with band energies (16 atoms, 30 k-points, bands at 1 k-point): 14 s on 16 vCPUs (AMD EPYC).", "HSE06 single point, 3 runs (cell with vacuum): from 12 s (16 atoms, 8 k-points) to 72 s (48 atoms, 4 k-points) on 16 vCPUs (AMD EPYC), summing to 2.5 min.", "Together these used 6.1 vCPU-hours.", "These runs were for 3 cuts of its faces together."]}}